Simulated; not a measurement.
{"formula": "CeCo12B6", "space_group": "R-3m", "property": "relaxed structure and formation energy", "method": {"name": "r²SCAN", "program": "dft", "known_error": "On magnetic metals in our tests, it missed measured formation enthalpies by 0.08 eV per atom and volumes by 2% on average."}, "notes": ["A learned potential took the relaxation's first steps, and DFT finished it. No distortion of lower symmetry was looked for, except any that an order of spins or orbitals brings, so the crystal may be unstable against one.", "The hull is built from a list of measured and predicted phases of these elements, in the same method. Most of those were relaxed by a learned potential and then loosely by DFT, which in a few left the potential's cell as it was.", "In our tests the cohesive energies of 22 transition metals missed by 0.4 eV per atom on average, and a compound carries its elements' errors in proportion.", "The states at the Fermi level are averaged over about 0.1 eV.", "A label such as Co1 counts that element's sites, in the structure's order.", "The formation energy is relative to fcc Ce, ferromagnetic fcc Co (lower in r²SCAN than its usual form) and α-rhombohedral B.", "Our list of phases has no other structure of this formula, so none was compared.", "r²SCAN leaves the 4f electron of trivalent Ce at the Fermi level, which can make an insulator a metal. A partly filled 4f shell has several states in r²SCAN, and a calculation can end in one that is up to 0.1 eV per atom above the lowest. r²SCAN puts the magnetic metals Cr, Fe and Co too low in energy beside many of their compounds, so one that has been made can seem unstable, most of all where that element is among its competing phases. In our tests, the formation energies of CoSb, Co₂P, Zr₂Co, HfCo₂, FeGe, FeSi and Cr₃Si lay about 0.1 to 0.2 eV per atom above measured ones, but those of Pt's alloys with Cr or Fe (CrPt₃, FePt, FePt₃ and Fe₃Pt) lay about as far below.", "r²SCAN can give a metal moments that are too large, or that the real one lacks, and can choose the wrong order.", "The moment on Ce is the spin alone, without the orbital moment, which opposes the spin and is usually larger."], "values": {"formation_energy_eV_per_atom": -0.255, "energy_above_hull_meV_per_atom": 0, "cohesive_energy_eV_per_atom": 5.4, "band_gap_eV": 0.0, "states_at_fermi_level_per_eV_per_atom": 0.47, "unenhanced_sommerfeld_coefficient_mJ_per_K2_per_mol_of_atoms": 1.11, "density_g_per_cm3": 8.11, "volume_Å3_per_atom": 9.83, "magnetic_order": "ferrimagnetic", "kind_of_order_is_decided_in_this_method": true, "net_moment_μB_per_formula_unit": 8.84, "dimensions_of_bonding": 3, "is_polar": false, "nearest_neighbours_Å": {"Co–B": 2.02, "Ce–B": 3.03}, "neighbours": {"Ce": "6 B at 3.03 Å and 18 Co (6 at 3.07 and 12 at 3.23 Å) [6 more B at 3.67 Å]", "Co1": "4 B at 2.02 Å, 7 Co at 2.46 to 2.52 Å and 2 Ce at 3.23 Å", "Co2": "3 B at 2.10 Å, 9 Co at 2.45 to 2.56 Å and 1 Ce at 3.07 Å [1 more B at 2.83 Å]", "B": "7 Co (4 at 2.02 and 3 at 2.10 Å) and 1 Ce at 3.03 Å [BCo₇Ce square antiprism]"}, "lowest_mixture_of_other_formulas": [{"formula": "Co", "share_of_atoms": 0.474}, {"formula": "CeCoB4", "space_group": "I4/mmm", "share_of_atoms": 0.316, "formation_energy_eV_per_atom": -0.591, "structure_is_by_analogy": true}, {"formula": "CoB", "space_group": "Pnma", "share_of_atoms": 0.21, "formation_energy_eV_per_atom": -0.287, "structure_is_from": "the Materials Project"}], "energy_above_that_mixture_meV_per_atom": -8}, "measured": ["The measured Curie temperature of its Co atoms is 130 K, the lower end of a 130–140 K range, from magnetic measurements, on an arc-melted sample (Niihara and Yajima, Bulletin of the Chemical Society of Japan, 1972).", "Measured: Sommerfeld coefficient 6.05 mJ/(K²·mol of atoms) (specific heat).", "Measured: band gap 0 eV (a metal, no gap).", "Measured: saturation moment per atom 0.284 μB (4 K, at 2 T).", "Measured: saturation moment per atom 0.237 μB (SrNi12B6 type, 77 K)."], "structure": {"cell": {"a": 9.389, "c": 7.341}, "sites": [["Ce", "3a", 0, 0, 0], ["Co", "18g", 0.366, 0, 0.5], ["Co", "18h", 0.0908, 0.9092, 0.3667], ["B", "18h", 0.1478, 0.8522, 0.6226]], "relaxed_in": "r²SCAN", "before_relaxation": {"source": "a calculated one from the Materials Project", "space_group": "R-3m", "cell": {"a": 9.391, "c": 7.341}, "sites": [["Ce", "3a", 0, 0, 0], ["Co", "18g", 0.3662, 0, 0.5], ["Co", "18h", 0.0908, 0.9092, 0.3666], ["B", "18h", 0.1479, 0.8521, 0.6223]]}}, "notes_on_the_results": {"notes": ["The relaxed crystal is itself among the listed phases, one from the Materials Project, and the Materials Project or the COD lists a sample in its space group."]}, "run_times": {"relaxation_and_ground_state": ["r²SCAN single point, 2 runs (19 atoms): 32 s (275 k-points, light settings) and 59 s (4×4×4 k-mesh, spin-polarised) on 4 vCPUs (AMD EPYC).", "r²SCAN single point, 29 runs (spin-polarised): from 27 s to 25 min (both of those: 19 atoms, 275 k-points, light settings) on 16 vCPUs (AMD EPYC), summing to 2.6 h.", "r²SCAN single point, 26 runs (spin-polarised, light settings): from 3.1 min (19 atoms, 275 k-points) to 23 min (38 atoms, 216 k-points) on 32 vCPUs, summing to 3.0 h.", "r²SCAN relaxation (19 atoms, 208 k-points, spin-polarised, 6 steps): 2.1 min on 16 vCPUs (AMD EPYC).", "r²SCAN single point, with its SCF unconverged, 4 runs (spin-polarised, light settings): from 11 min (19 atoms, 275 k-points) to 22 min (38 atoms, 216 k-points) on 16 vCPUs (AMD EPYC), summing to 64 min.", "r²SCAN single point with band energies (19 atoms, 540 k-points, bands at 164 k-points, spin-polarised): 2.5 min on 16 vCPUs (AMD EPYC).", "Together these used 155 vCPU-hours."]}}